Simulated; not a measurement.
{"formula": "Ta2Ni3Si", "space_group": "P6_3/mmc", "property": "magnetocrystalline anisotropy and orbital moments", "method": {"name": "r²SCAN with spin–orbit coupling, in the projected form, by second variation, summed by tetrahedra, without the spins' canting", "program": "dft", "known_error": "On 20 ferromagnetic metals in our tests, given their measured structures and orders, it had the measured easy direction for 16 and the anisotropy constant within a factor of two for 10, but another order can reverse its sign. r²SCAN has no unique form for spins that can tilt. On 60 random magnets with small cells, in the DFT code but with smearing, older PAW data and coarser k-meshes, the spin–orbit part in its multicollinear form, which we trust less, differed from the projected form's by a median of 21%, and had the other sign for 6."}, "notes": ["The anisotropy is for 0 K, and includes the dipolar energy. We haven't tested the orbital moments against measurements.", "The remaining notes are on the crystal's structure and ground state.", "r²SCAN can give a metal moments that are too large, or that the real one lacks, and can choose the wrong order."], "caution": "Some of these results are doubtful; see the notes after them.", "values": {"anisotropy_constant_MJ_per_m3": -0.39, "anisotropy_energy_meV_per_magnetic_atom": -0.038, "easy_plane_at_right_angles_to": "c", "direction_is_clear_of_the_k_point_error": false, "spin_magnetisation_T": 0.44, "orbital_moments_μB": {"spins along c": {"Ta": -0.05, "Ni": 0.048, "Si": 0.002}, "spins along a": {"Ta": -0.047, "Ni": 0.047, "Si": 0.0}}}, "structure": {"cell": {"a": 4.832, "c": 7.614}, "sites": [["Ta", "4f", "1/3", "2/3", 0.0623], ["Ni", "6h", 0.8313, 0.6626, 0.25], ["Si", "2a", 0, 0, 0]], "relaxed_in": "r²SCAN", "starting_structure": "a calculated one from the Materials Project"}, "ground_state": {"method": "r²SCAN", "program": "dft", "energy_above_hull_meV_per_atom": 19, "magnetic_order": "ferromagnetic"}, "notes_on_the_results": {"notes": ["Spin–orbit coupling is added to the collinear state by second variation. In r²SCAN the spin moments within atomic spheres are Ta 0.46, Ni 0.57 μB. The magnetic atoms are taken to be those of Ta and Ni.", "The spins come out lying in the plane at right angles to c. Along c they cost 0.0378 meV per magnetic atom more, so K = −0.393 MJ/m³, to within about 0.212 from the k-points and how they are summed. K is too near its error, so which direction is easier isn't settled.", "In meV per magnetic atom, the energy along a less that along c is made of +0.0037 from spin–orbit coupling in second variation with smearing, −0.0407 from removing the smearing and −0.0007 from the dipolar fields between the atoms (without a sample's shape). Half the change in each element's spin–orbit energy is Ta +0.0288, Ni −0.0122, Si +0.0019. That splits what two elements cause together equally between them, and would add up to the first part if second order were exact. Here the shares add up to +0.0185, which is far from it, so they are at best a rough guide to which element causes the anisotropy.", "Orbital moments are means over a site's atoms, projected on orthogonalised (Löwdin) atomic orbitals, in second variation, and positive where parallel to the atom's spin.", "The anisotropy field 2|K|/M would be 2.25 T, but no field, magnetic hardness or energy product is given as a value, since K's sign isn't settled.", "The elements' parts add up to far more than the first part, as second order isn't enough, so second variation may be far off a self-consistent result.", "The dipolar part is summed over the spin density of the run without spin–orbit coupling. It leaves out each atom's field on itself, taking an atom to be all the points that lie nearest to it. With touching spheres as the atoms, it would be −0.0006 meV per magnetic atom, in place of −0.0007.", "In its projected form, r²SCAN sees the spin density only along the direction that is being tested, so a tilt of the spins away from that direction has no exchange field. Symmetry lets the spins cant when they lie along some of these directions. The projected form leaves out the energy of that canting, which can exceed the whole anisotropy, and reverse its sign.", "By the DFT code's own check, second variation's spin–orbit part may be off even in sign, through terms of higher order in the coupling or too coarse a k-mesh.", "The finest k-mesh has 8,640 points. The directions' energies are summed on it by tetrahedra, which have no smearing but converge more slowly with the k-mesh. The density, the spin and orbital moments and the elements' shares have a Gaussian smearing of 0.1 eV. The PAW data and the cutoff, of 528 eV, are the defaults of the DFT code."]}, "run_times": {"this_property": ["r²SCAN single point (12 atoms, 320 k-points, spin-polarised): 58 s on 4 vCPUs (Intel Xeon).", "NumPy and SciPy, dipolar sum over the spin density: 10 s on 4 vCPUs (Intel Xeon).", "r²SCAN single point with force-theorem magnetic anisotropy, continued from the converged state, 2 runs (12 atoms, 320 k-points, spin-polarised): 7.2 min (2,560-point k-mesh for the non-self-consistent bands) and 18 min (8,640-point k-mesh for the non-self-consistent bands) on 4 vCPUs (Intel Xeon).", "Together these used 1.7 vCPU-hours."]}}